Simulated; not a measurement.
{"material": "amorphous Nb₃₉La₃₇Ti₂₄ oxide", "nominal_atomic_percent": {"La": 12.29, "Nb": 12.96, "O": 66.78, "Ti": 7.97}, "how_its_cells_were_made": "The learned potential PET-MAD-S 1.6 cooled 6 melts of about 101 atoms (starting temperature 3800 to 4000 K) at 83 to 89 K/ps, with its pressure corrected to DFT's, to 45% of their starting temperature, and then to 300 K in a few ps. VASP, in r²SCAN+rVV10 without spin, then relaxed each glass's atoms and volume at 0 K. Springs kept the hot anions from pairing. So fast a quench leaves more disorder than a real glass has, and the composition may really crystallise or unmix.", "cell": "Number 2 of 6. One cell's values scatter about the glass's.", "atoms_in_the_cell": {"La": 12, "Nb": 14, "O": 69, "Ti": 8}, "structure": {"method": "A learned potential's quench, last relaxed in r²SCAN+rVV10 by our DFT code.", "cubic_cell_side_angstrom": 11.398, "positions_angstrom": {"La": [[4.69, 0.03, 1.68], [9.11, 5.54, 1.07], [3.0, 1.92, 8.2], [1.6, 9.43, 7.54], [5.19, 7.59, 7.09], [8.1, 10.01, 0.4], [11.35, 0.92, 1.64], [3.93, 8.01, 10.52], [1.98, 4.79, 6.1], [8.72, 9.55, 7.42], [8.26, 2.77, 7.83], [9.32, 3.45, 4.32]], "Nb": [[8.64, 7.48, 4.15], [3.34, 3.09, 0.41], [6.05, 0.27, 6.03], [5.54, 3.95, 5.9], [0.99, 4.0, 2.92], [2.16, 10.24, 3.28], [5.82, 4.33, 9.81], [11.01, 0.81, 6.12], [0.89, 5.63, 10.99], [10.96, 8.59, 10.35], [7.67, 2.19, 0.39], [6.34, 7.56, 1.84], [9.75, 10.31, 3.88], [10.31, 0.59, 9.77]], "O": [[10.78, 3.17, 2.4], [2.42, 3.36, 4.1], [3.72, 4.81, 1.65], [1.16, 3.52, 7.94], [10.84, 8.69, 8.49], [0.31, 10.57, 3.25], [6.61, 7.55, 3.8], [2.41, 11.22, 8.93], [0.96, 5.51, 1.83], [10.2, 2.39, 9.24], [5.83, 11.22, 4.09], [1.43, 9.21, 10.35], [0.79, 5.91, 9.2], [7.9, 3.27, 1.87], [11.02, 7.11, 0.14], [8.71, 7.48, 5.93], [6.03, 3.78, 8.01], [9.76, 4.67, 7.98], [7.35, 2.91, 10.07], [10.22, 0.95, 4.27], [7.61, 5.46, 10.49], [8.28, 7.69, 1.68], [6.35, 8.11, 11.24], [5.59, 2.0, 5.13], [2.59, 6.04, 3.88], [8.06, 9.62, 4.33], [1.86, 2.64, 1.67], [4.59, 5.46, 6.38], [1.99, 4.05, 10.93], [2.14, 10.98, 1.46], [10.13, 2.43, 6.39], [5.31, 4.32, 4.02], [3.55, 8.5, 8.33], [10.71, 4.5, 10.89], [4.06, 9.72, 3.16], [2.34, 6.79, 0.21], [1.39, 0.95, 6.25], [6.29, 9.51, 2.12], [9.28, 10.96, 2.19], [7.76, 0.55, 6.71], [6.53, 5.62, 1.72], [4.38, 8.08, 4.96], [10.39, 10.32, 5.84], [10.88, 0.11, 8.03], [3.03, 0.61, 3.86], [4.51, 2.39, 2.4], [2.01, 8.25, 2.83], [5.39, 6.16, 9.49], [9.35, 1.41, 0.14], [7.45, 3.88, 5.82], [7.13, 8.0, 8.32], [3.72, 3.04, 6.2], [4.82, 0.58, 7.32], [8.64, 11.11, 9.49], [6.72, 0.63, 0.63], [0.12, 4.42, 4.56], [4.09, 3.58, 9.81], [9.0, 5.72, 3.52], [0.6, 0.68, 10.74], [10.22, 8.44, 3.67], [5.53, 3.44, 0.36], [6.09, 9.69, 6.06], [3.95, 10.21, 11.11], [3.33, 1.36, 11.14], [2.05, 9.57, 5.13], [8.91, 8.1, 10.32], [4.4, 7.37, 1.71], [2.0, 7.18, 6.31], [10.42, 10.18, 11.15]], "Ti": [[11.07, 4.1, 8.91], [2.63, 7.76, 4.75], [3.82, 2.18, 4.2], [5.38, 4.25, 2.19], [2.32, 10.95, 10.72], [2.71, 6.65, 2.1], [7.35, 7.21, 9.94], [5.69, 9.39, 4.11]]}}, "density": {"method": "The volume that VASP's r²SCAN+rVV10 gave after the learned potential's quench.", "known_error": "It was 4% from the measured density (root mean square) in 45 oxide glasses and dense films.", "g_per_cm3": 5.0}, "thermal_conductivity": {"method": "Calculated by the harmonic theory of Allen and Feldman, in r²SCAN+rVV10 without spin, by our plane-wave PAW DFT code. That relaxed the cell's atoms again at its volume, to 0.003 eV/Å, and found its force constants by perturbation theory, at 500 eV and Γ. They were interpolated to 4×4×4 wavevectors, with the long-ranged forces of the Born charges. A mode's diffusivity sums its couplings to the others by the heat flux, and we gave that sum's delta function a Gaussian's standard deviation of 1 meV, which is four spacings of the lower half of the modes. The modes have Bose–Einstein statistics, and the structure is frozen at every temperature. Anharmonicity, the long free paths of sound waves, any electrons' heat and a film's interfaces are left out.", "known_error": "It usually reads low, and it failed its check on films. For about 55 bulk oxide glasses at room temperature, it gave a median 0.8 of the measured value, and 0.65 to 1.1 for eight in ten. About a quarter of those were measured as diffusivities, which we multiplied by our own heat capacities. For 19 oxide and nitride films the median was 0.8 too, but that range was 0.5 to 1.6, and it predicted the changes between one laboratory's films no better than assuming none. In–Zn and In–Ga–Zn oxides read 0.45 to 0.75, and no oxide of Hf or Zr could be checked. Other temperatures are nearly unchecked, and the cold values can be much lower still, as Si₃N₄'s was at 100 K.", "at_300_k_w_per_m_k": 0.769, "along_x_y_and_z_at_300_k_w_per_m_k": [0.746, 0.771, 0.791], "by_temperature_w_per_m_k": {"100 K": 0.398, "150 K": 0.542, "200 K": 0.644, "250 K": 0.717, "300 K": 0.769, "400 K": 0.835, "500 K": 0.873, "600 K": 0.895}}, "dielectric_response": {"method": "Perturbation theory in r²SCAN+rVV10 by our DFT code, on a shifted 2×2×2 mesh, with the ions' part from the harmonic modes at Γ. One soft mode can dominate that part in a cell.", "known_error": "These weren't themselves checked against measurements. In 356 oxide cells both constants were a median 2% above those of a method in VASP, whose static constant erred by about 25% against measured oxides. That one was 1.6 to 1.8 times too high for five of nine films with much La or Zr, and only 0.4 to 0.6 of the four highest measured constants, those of Nb₂O₅, SrTa₂O₆, LaLuO₃ and a bismuth borate.", "electronic_dielectric_constant": 4.47, "static_dielectric_constant": 26.2, "mean_born_charges_e": {"La": 4.43, "Nb": 5.82, "O": -2.5, "Ti": 4.72}}, "run_times": ["r²SCAN+rVV10 relaxation, perturbation theory with a field and Allen–Feldman sums in our DFT code (103 atoms): 677 s on 16 vCPUs (AMD EPYC)."]}